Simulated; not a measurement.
{"film": "amorphous La₂O₃", "guest": "W", "method": "Plane-wave PAW DFT in our DFT code, at Γ, in fixed periodic cells with one added atom of the guest. Many starts were proposed by a learned potential, and r²SCAN found every structure here, with a cutoff of 330 eV, coarse grids and a held total spin. Energies are single points at those structures, with a free spin and the program's search for lower electronic states, in r²SCAN, r²SCAN+rVV10 and PBEsol at 570 eV, and in HSE06 and DD-PBE0 at 510 eV. (The cutoffs are smooth, and the program's warnings quote their upper ends, 10% higher.) Another method may prefer another site, spin or path than r²SCAN's. DD-PBE0 is PBE0 with 1/ε∞ of exact exchange, here 0.24. A full shell with a wide gap was tested for a magnetic state only in r²SCAN. There is no spin–orbit coupling, and no thermal or zero-point term. A cell's highest filled and lowest empty Kohn–Sham levels are given where they lie at the guest, shifted for its images, which can put them outside the gap.", "cells": "The film is modelled by 6 periodic cells, with no surface, which were chosen from 9 for a low energy and a wide gap. First the learned potential PET-MAD-S 1.6 quenched them from the melt at a median rate of about 400 K/ps, with springs to keep hot anions from pairing. r²SCAN, in an earlier build of our DFT code, then aged each by keeping whichever of over 100 local disturbances lowered it, and r²SCAN+rVV10 relaxed it to zero stress. This record uses 1 of them. Cell 2 is left out, as its film partly crystallised during the searches. Cell 3 is left out, as its film partly crystallised during the searches.", "check_against_measurements": "We found no measured energy of solution or charge level to check these against. Ten ions' bonds in silica, two silicate glasses and As₂Se₃ were a mean of 3.7% from those in X-ray absorption, and mostly too long, which missed our mark of 3%. The measured ions have compensating charges nearby, which these lack, and six are in a glass of another composition.", "known_errors": "Cells scatter by a median 0.14 eV, and in 10 trials another seed's first search moved the stablest energy by a mean of 0.15 eV (each about 6% of a typical one), and at worst by 0.65 eV. In cells four times as large, 9 energies at charge +1 moved by a mean of 0.02 eV (about 1%), 16 at +2 by 0.10 eV (2%), and 10 at higher charges by 0.25 eV (5%), and at worst by 0.53 eV. About a tenth of charged sites have a potential that is centred away from the guest, and can be further off. VASP's r²SCAN, at the same structures, differed from 21 energies of solution by a mean of 0.04 eV (1.5%). A search twice as hard found a site over 0.1 eV lower for 16 of 81 charges, and ended that much higher for 3. Real films have rarer and deeper sites, and other defects, than a few small cells do, and their density may differ.", "film_alone": {"atoms_in_a_cell": {"La": 42, "O": 63}, "density_g_per_cm3": 6.28, "r²SCAN_permittivity_at_Γ_as_a_median_of_three_cells": {"static": 26.45, "optical": 4.24}, "gap_at_Γ_eV": {"r²SCAN": 3.87, "r²SCAN+rVV10": 3.78, "PBEsol": 3.37, "HSE06": 4.91, "DD-PBE0": 5.56}}, "definitions": "An energy of solution is that of moving one atom from its own crystal (bcc W, relaxed in each semilocal method on a dense mesh), or from the vacuum, to the lowest site found in a cell. Any electrons go to or from the middle of that method's gap. A real contact sets another Fermi level, and each eV higher adds the charge × 1 eV, so a negative energy needn't mean that the metal dissolves. A charge is the whole cell's, and needn't be the guest's oxidation state. Its images are corrected by Kumagai and Oba's scheme. Charges from 0 to +6 were tried. A learned potential relaxed over 100 starts in a cell, in its voids and its bonds, and at each charge r²SCAN relaxed the lowest few and some others. In cell 1 r²SCAN also started from low sites found there for Mo, Ni and Rh. In cell 2 r²SCAN also started from low sites found there for Pt, Mn and Sn. The guest replaces no atom, so a slow reaction with the film could end lower. A charge has values only if r²SCAN leaves no loose electron, hole or spin in the film in at least half of the cells, though the film's own bonds may take up or give a pair of electrons. A level under 0 or over the gap lies in a band. Two of the film's atoms count as bonded up to 0.33 Å over their covalent radii's sum, unless both are Si, Ge, B or P and they share two or more N, O or C neighbours. A bond is listed as broken or made only if their distance also changes by over 0.5 Å, and a metal's contacts with metals, Si or Ge aren't listed.", "references'_moments_μB": {"the_free_atom": 6.0}, "methods_agree_on": {"the_sign_from_its_crystal": true, "the_sign_from_the_free_atom": true}, "doubts": ["Some of these results are doubtful; see the notes after them."], "notes_on_the_results": {"doubts": ["At charge +4 in cell 1, the film ends 0.47 eV lower in r²SCAN once the guest is taken out again, and that gain isn't counted.", "At charge +5 in cell 1, the film ends 0.47 eV lower in r²SCAN once the guest is taken out again, and that gain isn't counted.", "At charge +6 in cell 1, the film ends 0.47 eV lower in r²SCAN once the guest is taken out again, and that gain isn't counted."]}, "run_times": ["the guest's starting places, by geometry alone: 17 s on 4 vCPUs (Intel Xeon).", "relaxations with a learned potential, and not DFT, 14 runs (106 atoms): 5 to 25 s each on one shared H100.", "relaxations at each charge, in r²SCAN at the searches' cutoff, in our DFT code (106 atoms): 565 s on one H100.", "relaxations at each charge, in r²SCAN at the searches' cutoff, in our DFT code, 8 runs (106 atoms): 593 to 8,396 s each on 4 vCPUs (AMD EPYC 9755).", "relaxations of the film with the guest taken out, in r²SCAN at the searches' cutoff, in our DFT code, 7 runs (105 atoms): 625 to 2,654 s each on 4 vCPUs (AMD EPYC 9755).", "single points in r²SCAN, with the search for lower states, in our DFT code, 7 runs (105 atoms): 108 to 625 s each on 8 vCPUs (AMD EPYC 9755).", "single points in r²SCAN, then r²SCAN+rVV10, then PBEsol, with the search for lower states, in our DFT code, 8 runs (105 to 106 atoms): 85 to 1,004 s each on 8 vCPUs (AMD EPYC, AMD EPYC 9755).", "single points in HSE06, then DD-PBE0, with the search for lower states, in our DFT code (105 atoms): 14 s on one H200.", "single points in HSE06, then DD-PBE0, with the search for lower states, in our DFT code, 7 runs (106 atoms): 17 to 56 s each on one H100.", "the free atom in r²SCAN, in our DFT code (1 atoms): 44 s on 8 vCPUs (AMD EPYC).", "the free atom in r²SCAN+rVV10, in our DFT code (1 atoms): 45 s on 8 vCPUs (AMD EPYC).", "the free atom in PBEsol, in our DFT code (1 atoms): 18 s on 8 vCPUs (AMD EPYC).", "the free atom in HSE06, in our DFT code (1 atoms): 46 s on 8 vCPUs (AMD EPYC).", "the free atom in DD-PBE0, in our DFT code (1 atoms): 94 s on 8 vCPUs (Intel Xeon).", "the guest's own crystal, relaxed in r²SCAN, in our DFT code (1 atoms): 10 s on 8 vCPUs (AMD EPYC).", "the guest's own crystal, relaxed in r²SCAN+rVV10, in our DFT code (1 atoms): 9 s on 8 vCPUs (AMD EPYC).", "the guest's own crystal, relaxed in PBEsol, in our DFT code (1 atoms): 8 s on 8 vCPUs (AMD EPYC)."]}